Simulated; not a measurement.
{"material": "P6/mmm LaZn₅(0001) on P6₃/mmc Mo₂GaC(0001)", "family": "joints between two conductors", "design": {"substrate": "Mo2GaC", "film": "LaZn5", "fit": 1}, "method": "One abrupt interface between two stoichiometric slabs in vacuum, at 0 K, with the film strained to the substrate. Indices are on the axes of each space group's standard setting. Each crystal was relaxed beforehand in r²SCAN+rVV10 in VASP. The learned potential PET-MAD ranked its faces and endings, and with D3 chose the arrangement, and but for magnetic metals and some other magnets set the film's thinning and inner displacements and each slab's far face, which DFT holds as they are. r²SCAN+rVV10 in our DFT code (PAW, 480 eV, dipole correction) relaxed up to 6 Å on each side of the interface, and the same atoms of each slab alone, for up to three pairs of endings. The values are those of the pair with the highest work of separation less the cost of its two cuts, which is the potential's less what the bare slabs gain in DFT.", "check_against_measurements": {"summary": "The works were compared with published values for 30 pairs. The 6 pairs of solid elements, whose values rest on estimated surface energies, were 0.27 J/m² off (root mean square), but the 24 of a metal on a carbide, nitride or boride, mostly measured as liquid drops and then raised by 28% (the median by which the solid metals' calculated surface energies exceed their liquids' measured surface tensions), were 1.3 J/m² too high on average, and their differences hardly beat predicting none (1.15 against 1.26 J/m²). The work functions of 41 faces, nearly all of elements, were 0.31 eV off, and 0.11 eV too low on average. Works between other compounds, and the distance, are unchecked. About a fifth of the library was added after this comparison: most of its magnets, ordered alloys and semimetals, every crystal of over 24 atoms, and those with Pr, Nd or a noble gas.", "properties": {"work of separation": {"bar": "missed, with an error in a change of 1.18 J/m², against a bar of 0.45 and 1.44 for predicting no change", "least_change_taken_as_resolved": "1.45 J/m²"}, "contact potential": {"bar": "missed, with an error in a change of 0.41 eV, against a bar of 0.30 and 0.82 for predicting no change", "least_change_taken_as_resolved": "0.45 eV"}}}, "warnings": ["Nothing tests how far the two crystals would react in time, or whether this interface could be grown. Other faces, endings or oxygen contents can give very different values."], "substrate": {"formula": "Mo2GaC", "space_group": "P6_3/mmc", "lattice_lengths_A": [3.046, 3.046, 13.104], "face": "(0001)", "cells_in_the_ending": 1, "outer_planes_before_relaxing": "Mo, C at 1.2 Å, Mo at 2.3 Å", "on_the_relaxed_bare_face": "each element's outermost atom lies at a depth of 0.0 Å for Mo, 1.1 Å for C and 4.4 Å for Ga", "bare_work_function_eV": 4.76}, "film": {"formula": "LaZn5", "space_group": "P6/mmm", "lattice_lengths_A": [5.41, 5.41, 4.183], "face": "(0001)", "cells_in_the_ending": 1, "outer_planes_before_relaxing": "Zn₃, LaZn₂ at 2.1 Å", "on_the_relaxed_bare_face": "each element's outermost atom lies at a depth of 0.0 Å for Zn and 2.2 Å for La", "note": "The lattice lengths are the unstrained crystal's, and the bare levels the strained film's.", "bare_work_function_eV": 4.81}, "fit": "1 cell of LaZn₅(0001) on 3 of Mo₂GaC(0001), with [2-1-10] along [1-100], in 24.1 Å² and 42 atoms; the film is strained by −2.5% and −2.5% in the plane and +2.2% along its normal", "values": {"work_of_separation_J_per_m2": 4.32, "shortest_distance_across_A": 2.68, "contact_potential_eV": 0.06}, "standard_errors": {}, "definitions": {"work_of_separation_J_per_m2": "The energy to part the interface into two relaxed slabs, with the film still strained.", "shortest_distance_across_A": "The shortest distance between an atom of the substrate and one of the film.", "contact_potential_eV": "The film's work function less the substrate's, on the bare faces that join."}, "search": ["the learned potential PET-MAD, with D3's dispersion, relaxed 32 placings of 4 pairs of endings, and has a work of separation of 4.61 J/m² for this one", "Mo₂GaC ends, before relaxing and in one cell of its face, in Mo, C at 1.2 Å, Mo at 2.3 Å", "LaZn₅ ends, before relaxing and in one cell of its face, in Zn₃, LaZn₂ at 2.1 Å"], "other_endings": ["in the same DFT with LaZn₅ ending in LaZn₂, Zn₃ at 2.1 Å, which ranks 0.61 J/m² behind: contact potential −1.02 eV and work of separation 3.70 J/m², with a bare work function of 3.74 eV for LaZn₅ and Zn–Mo nearest across (its joined cell's furthest atom, of La, moved 0.27 Å)"], "bonding": "shortest distance across 2.68 Å (Zn–Mo, the film's atom first); contacts within 1.17 times their covalent radii and 0.7 Å of both atoms' shortest: Zn–Mo 24.9 per nm² at 2.68–2.70 Å", "structure": {"cell_A": [[0.0, 5.276, 0.0], [-4.569, -2.638, 0.0], [0.0, 0.0, 38.4]], "symbols": "Ga Mo C Mo Ga Mo C Mo Ga Mo C Mo Ga Mo C Mo Ga Mo C Mo Ga Mo C Mo La Zn Zn Zn Zn Zn La Zn Zn Zn Zn Zn La Zn Zn Zn Zn Zn", "substrate_atoms": 24, "positions_from_the_learned_potential_A": [[-3.04, 1.76, 7.34], [-1.52, 0.89, 9.43], [-3.05, 0.0, 10.59], [-3.04, 1.76, 11.77], [-1.52, 0.88, 13.87], [-3.03, 1.76, 15.96], [-3.14, 0.05, 17.19], [-1.52, 0.87, 18.2], [-4.57, -0.88, 7.34], [-3.04, -1.75, 9.43], [-0.0, 0.0, 10.59], [-4.57, -0.87, 11.77], [-3.05, -1.76, 13.87], [-4.57, -0.89, 15.96], [-4.57, 2.53, 17.19], [-3.05, 3.52, 18.2], [-1.52, -0.88, 7.34], [-4.57, 0.89, 9.43], [-1.52, 2.64, 10.59], [-1.52, -0.87, 11.77], [0.0, 3.52, 13.87], [-1.53, -0.87, 15.96], [-1.44, 2.69, 17.18], [-0.01, 3.51, 18.6], [-4.56, 0.9, 31.06], [-3.04, -1.74, 31.04], [-1.51, 0.9, 31.03], [-4.56, -1.75, 28.9], [-2.28, -0.42, 28.9], [-2.28, 2.22, 28.9], [-4.56, 0.9, 26.76], [-3.04, -1.75, 26.76], [-1.52, 0.9, 26.76], [-4.56, -1.74, 24.63], [-2.27, -0.43, 24.63], [-2.28, 2.21, 24.63], [-4.56, 0.9, 22.51], [-3.04, -1.75, 22.52], [-1.51, 0.89, 22.52], [-4.56, -1.7, 20.41], [-2.25, -0.45, 20.41], [-2.3, 2.2, 20.41]], "relaxed_positions_A": [[-3.04, 1.76, 7.34], [-1.52, 0.89, 9.43], [-3.05, 0.0, 10.59], [-3.04, 1.76, 11.77], [-1.52, 0.88, 13.87], [-3.05, 1.76, 15.95], [-3.08, 0.02, 17.15], [-1.52, 0.88, 18.22], [-4.57, -0.88, 7.34], [-3.04, -1.75, 9.43], [-0.0, 0.0, 10.59], [-4.57, -0.87, 11.77], [-3.05, -1.76, 13.87], [-4.57, -0.87, 15.95], [-4.57, 2.59, 17.14], [-3.05, 3.52, 18.22], [-1.52, -0.88, 7.34], [-4.57, 0.89, 9.43], [-1.52, 2.64, 10.59], [-1.52, -0.87, 11.77], [0.0, 3.52, 13.87], [-1.52, -0.88, 15.95], [-1.48, 2.66, 17.14], [-0.0, 3.52, 18.4], [-4.55, 0.89, 31.18], [-3.03, -1.75, 31.16], [-1.5, 0.89, 31.15], [-4.56, -1.76, 29.02], [-2.28, -0.43, 29.02], [-2.27, 2.2, 29.02], [-4.56, 0.88, 26.88], [-3.03, -1.76, 26.88], [-1.51, 0.88, 26.88], [-4.56, -1.75, 24.73], [-2.27, -0.44, 24.72], [-2.27, 2.2, 24.73], [-4.56, 0.88, 22.7], [-3.03, -1.75, 22.56], [-1.51, 0.88, 22.56], [-4.56, -1.74, 20.43], [-2.25, -0.45, 20.43], [-2.28, 2.19, 20.43]], "largest_force_eV_per_A": 0.039}, "run_times": ["structure search with the learned potential PET-MAD and D3 (42 atoms): 79 s on 16 vCPUs (Intel Xeon).", "r²SCAN+rVV10 relaxation of a slab in our DFT code, 5 runs (18 to 42 atoms): 18 to 79 s each on 16 vCPUs (AMD EPYC, Intel Xeon).", "r²SCAN+rVV10 single point of a slab in our DFT code, 5 runs (18 to 42 atoms): 17 to 97 s each on 16 vCPUs (AMD EPYC)."]}